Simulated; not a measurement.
{"formula": "RhNbO4", "space_group": "I4_1md", "property": "lattice thermal conductivity", "of": {"temperature_K": 300}, "method": {"name": "the phonons' Boltzmann equation with three-phonon, four-phonon and isotope scattering, and wave-like tunnelling between branches, on forces from r²SCAN", "program": "The DFT code, phono3py 4.13 and FourPhonon 1.3, with our own scripts for the force constants", "known_error": "In our test of r²SCAN near 300 K on 44 crystals that are bonded in three dimensions, it lay typically 13% above single crystals' measured values and 50% above polycrystals', and one in ten was off by a factor of 2."}, "notes": ["The conductivity is a mean over directions, for the perfect lattice as it is at 0 K, whether or not that survives to this temperature.", "The force constants were fitted to the forces in 118 randomly displaced supercells, with Born charges found by perturbation theory with r²SCAN.", "The strongest bonds set the cubic forces' share, which says little of a loosely held atom.", "The carriers' medians are weighted by the heat that each mode carries, and that of the free path needn't be the product of the other two. These medians follow whichever modes still carry the heat, so more scattering can raise them.", "Branches are counted from the lowest at each wavevector.", "The phonons' mesh has 686 wavevectors, and a listed mode's share of the heat is that of all its equivalent wavevectors together. The modes nearest Γ also stand for the longer waves that the mesh misses, so their shares, and those of the lowest frequencies, depend on the mesh.", "Tunnelling between branches is in the conductivity, and is left out of the shares of the heat and of the medians.", "The crystal is taken as perfectly ordered, and any mixing of its elements on one kind of site, as in a solid solution, would usually lower the conductivity, and greatly if their masses differ widely.", "An element's sites are numbered in the order in which the structure lists them.", "Wavevectors q are in the reciprocal axes of the conventional cell.", "The remaining notes are on the crystal's structure and ground state.", "In our tests on compounds of Rh, Ir, Pd, Pt or Au with oxygen or a halogen, the gap in r²SCAN was typically 30 to 50% narrower than HSE06's, which may itself be too wide."], "caution": "The crystal's structure or ground state is in some doubt; see the notes after the results.", "values": {"conductivity_W_per_m_K": 11, "conductivity_by_axis_W_per_m_K": {"a": 12, "b": 12, "c": 10}, "isotopically_pure_conductivity_W_per_m_K": 11, "conductivity_in_100_nm_grains_W_per_m_K": 7.0, "conductivity_by_axis_within_one_100_nm_grain_W_per_m_K": {"a": 7.2, "b": 7.2, "c": 6.7}, "frequency_below_which_heat_is_carried_in_100_nm_grains_cm-1": {"50%": 124, "90%": 265}, "percent_of_heat_by_the_lowest_three_branches_in_100_nm_grains": 53, "lattice_thermal_diffusivity_mm2_per_s": 4.2, "isochoric_heat_capacity_MJ_per_m3_K": 2.72, "heat_carriers": {"median_free_path_nm": 49, "median_speed_km_per_s": 3.6, "median_lifetime_ps": 9.9, "percent_of_heat_capacity_that_carries_half_the_heat": 0.76}, "frequency_below_which_heat_is_carried_cm-1": {"50%": 82, "90%": 221}, "percent_of_heat_by_frequency_cm-1": {"0 to 50": 24, "50 to 100": 39, "100 to 150": 13, "150 to 200": 10, "200 to 250": 6, "250 to 300": 4, "over 300": 4}, "percent_of_heat_by_branch": {"1": 26, "2": 23, "3": 20, "4": 7, "5": 4, "6": 4, "7 to 36": 16}, "modes_that_carry_the_most_heat": [{"branch": 2, "at": "q = (1/7, 0, 0)", "equivalent_wavevectors": 4, "frequency_cm-1": 28, "speed_km_per_s": 3.8, "lifetime_ps": 150, "percent_of_heat": 6.4}, {"branch": 1, "at": "q = (1/7, 0, 0)", "equivalent_wavevectors": 4, "frequency_cm-1": 17, "speed_km_per_s": 2.4, "lifetime_ps": 280, "percent_of_heat": 4.9}, {"branch": 3, "at": "q = (1/7, 0, 1/7)", "equivalent_wavevectors": 8, "frequency_cm-1": 83, "speed_km_per_s": 7.5, "lifetime_ps": 13, "percent_of_heat": 4.1}, {"branch": 3, "at": "q = (0, 0, 1/7)", "equivalent_wavevectors": 2, "frequency_cm-1": 61, "speed_km_per_s": 7.5, "lifetime_ps": 35, "percent_of_heat": 3.3}, {"branch": 3, "at": "q = (1/7, 0, 0)", "equivalent_wavevectors": 4, "frequency_cm-1": 62, "speed_km_per_s": 8.5, "lifetime_ps": 14, "percent_of_heat": 3.0}, {"branch": 1, "at": "q = (1/7, 1/7, 0)", "equivalent_wavevectors": 4, "frequency_cm-1": 39, "speed_km_per_s": 3.8, "lifetime_ps": 77, "percent_of_heat": 2.8}, {"branch": 1, "at": "q = (1/7, 0, 1/7)", "equivalent_wavevectors": 8, "frequency_cm-1": 34, "speed_km_per_s": 3.3, "lifetime_ps": 41, "percent_of_heat": 2.4}, {"branch": 2, "at": "q = (1/7, 0, 1/7)", "equivalent_wavevectors": 8, "frequency_cm-1": 46, "speed_km_per_s": 4.1, "lifetime_ps": 26, "percent_of_heat": 2.3}], "heat_capacity_weighted_anharmonic_linewidth_percent_of_frequency": 1.7, "cubic_forces_at_classical_thermal_displacements_percent_of_harmonic": 14, "four_phonon_percent_of_heat_carrying_phonons_scattering": 7, "tunnelling_percent_of_conductivity": 5}, "structure": {"cell": {"a": 6.702, "c": 5.99}, "sites": [["Rh", "4a", 0, 0, 0], ["Nb", "4a", 0, 0, 0.4831], ["O", "8b", 0, 0.1955, 0.7423], ["O", "8b", 0, 0.2043, 0.2599]], "relaxed_in": "r²SCAN", "starting_structure": "a calculated one from the Materials Project"}, "ground_state": {"method": "r²SCAN", "program": "dft", "energy_above_hull_meV_per_atom": 12, "magnetic_order": "none"}, "notes_on_the_results": {"notes": ["The conductivity would be 7% higher without four-phonon scattering, and 1% higher in the relaxation-time approximation.", "Our own correction for the longest sound waves, which phono3py's mesh samples poorly, gives 14% of the conductivity.", "The grains' walls are taken to scatter every phonon. The conductivity in grains includes 0.56 W/(m K) of tunnelling, which was calculated again with the walls' scattering added to the modes' widths. The values by axis within one grain include tunnelling.", "Tunnelling isn't calculated again for the mean values without four-phonon scattering and with one isotope of each element, but is held at 0.55 W/(m K).", "By the fitted force constants, the lowest optical mode at Γ is 123 cm⁻¹, moving the atoms mostly perpendicular to c, with 47% of its kinetic energy on Nb, 34% on Rh and 19% on O (14% on O2); and the lowest mode of the waves that double the cell, at the zone-boundary point q = (0, 0, 1), is 78 cm⁻¹, moving the atoms mostly perpendicular to c, with 76% of its kinetic energy on Nb and 17% on Rh. A mode can be low because its atoms are heavy, so these shares needn't show which atom is held most loosely.", "A separate calculation of its harmonic spectrum, by frozen waves, found no imaginary mode at its own wavevectors.", "The remaining notes are on the crystal's structure and ground state.", "The crystal lies 12 meV per atom above another structure of this formula, one from our own calculations in space group P-42_1m."]}, "run_times": {"this_property": ["Drawing of randomly displaced supercells: 2 s on 4 vCPUs (AMD EPYC).", "r²SCAN single point, 86 runs: from 6 s (48 atoms, 12 k-points) to 47 s (36 atoms, 36 k-points) on 16 vCPUs, summing to 17 min.", "r²SCAN single point, 36 runs: from 16 s (36 atoms, 12 k-points) to 27 s (36 atoms, 18 k-points) on 4 vCPUs (AMD EPYC), summing to 12 min.", "r²SCAN DFPT permittivity and Born charges with their ground state (12 atoms, 192 k-points, further k-points of its own for the field's response): 15 s on 16 vCPUs (AMD EPYC).", "phono3py and FourPhonon, phonon Boltzmann transport with three-phonon scattering and randomly sampled four-phonon processes, after a fit of force constants to given forces (12 atoms, 686 three-phonon q-points): 3.2 min on 16 vCPUs (AMD EPYC).", "Together these used 6.2 vCPU-hours."]}}